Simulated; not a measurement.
{"formula": "Fr3Y(AsO4)2", "space_group": "P-3m1", "property": "spin–orbit splittings at the band edges", "method": {"name": "r²SCAN with spin–orbit coupling", "program": "dft", "known_error": "In our tests on 11 semiconductors with no atom heavier than tellurium, r²SCAN's split-off energies were typically 5% under the measured ones (in Carrier and Wei, arXiv:cond-mat/0403409), while its gaps are usually too narrow, and its spin splittings have had only one test against measurement (Sakano et al., arXiv:1205.3005)."}, "notes": ["The bands, and so the gap, were made self-consistent with spin–orbit coupling, with no atom moved.", "The crystal has an inversion, which with time reversal keeps every level twofold, so no band's spins are split.", "The remaining notes are on the crystal's structure and ground state.", "Nearly all the compounds of Fr from which the hull is built are copies of like elements' compounds, so a missing competing phase is likelier than usual.", "The gap in r²SCAN is typically 20 to 30% too narrow, by our tests."], "structure": {"cell": {"a": 6.013, "c": 8.822}, "sites": [["Fr", "1a", 0, 0, 0], ["Fr", "2d", "1/3", "2/3", 0.2354], ["Y", "1b", 0, 0, 0.5], ["As", "2d", "1/3", "2/3", 0.7072], ["O", "2d", "1/3", "2/3", 0.8967], ["O", "6i", 0.179, 0.821, 0.6442]], "relaxed_in": "r²SCAN", "starting_structure": "a guess, made by putting other elements into another crystal's structure, with its cell estimated from like compounds, by learned potentials and a fit to DFT's volumes"}, "values": {"r²SCAN_gap_without_the_coupling_eV": 4.54, "r²SCAN_gap_with_the_coupling_eV": 4.53, "valence_top_at": "A", "conduction_bottom_at": "Γ", "valence_spin_splitting_meV": 0, "valence_spin_splitting_coefficient_α_eV_Å": 0, "conduction_spin_splitting_meV": 0, "conduction_spin_splitting_coefficient_α_eV_Å": 0}, "ground_state": {"method": "r²SCAN", "program": "dft", "energy_above_hull_meV_per_atom": 0, "magnetic_order": "none"}, "notes_on_the_results": {"notes": ["Without the coupling, neither edge is a threefold level that lies clear of the other bands, so no split-off energy is given."]}, "run_times": {"this_property": ["r²SCAN+SOC single point with band energies (14 atoms, 36 k-points, with a search for the band edges over many further k-points): 4.3 min on 16 vCPUs (Intel Xeon)."]}}